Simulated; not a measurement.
{"conductor": "RuAl (CsCl type)", "boundary": "Σ3 (111)[1-10] symmetric tilt boundary", "disorientation_deg": 60.0, "guest": "Mg in place of Ru", "series": ["The resistance that guests add to the Σ3 (111)[1-10] symmetric tilt boundary of RuAl (CsCl type)", "The resistance that Mg adds to conductors' grain boundaries"], "method": "Landauer transmission at zero bias between two semi-infinite perfect crystals, from plane-wave PAW DFT in our DFT code, in r²SCAN, PBEsol and LAK (the meta-GGA of Lebeda, Aschebrock and Kümmel), all on one structure. The junction's potential comes from a slab of 54 atoms, with about 15 Å or more of each crystal, k-points that span 38 Å or more, a Gaussian smearing of 0.1 eV and no search for lower electronic states. Each crystal's potential comes from a bulk run of its own. The plane waves fade out smoothly around 450 eV in r²SCAN, 360 eV in PBEsol and 570 eV in LAK. The conductance per area, G, is averaged over the electrons' energies at 300 K, with the atoms at rest, and is summed over 1,504 inequivalent k-points in r²SCAN, which the program refined. With G₁ and G₂ the perfect crystals' ballistic conductances, the specific resistance is 1/G − (1/G₁ + 1/G₂)/2, a formula that takes the arriving electrons' directions to be randomised. 1 fΩ m² is 10⁻¹⁵ Ω m². Those sizes and methods are of the cell with 6.49 guests per nm². The clean boundary has the same cutoffs, in its own repeat.", "structure_found_by": "The clean boundary is flat, ordered and at 0 K. 1,140 trials on interatomic potentials, ranked by the learned potential PET-MAD, proposed its forms, at the crystal's own composition. r²SCAN relaxed the best in a periodic bicrystal, whose boundaries are about 12 Å apart, and this is the lowest that ended soundly, or the simplest that ties with it. It was then set between two perfect crystals at r²SCAN's lattice, which were held at the offset of that bicrystal's grains, and r²SCAN relaxed the 19 Å between them again, in a slab with about 7 Å or more of each. At 1.62 guests per nm², a learned potential proposed the guest's sites, r²SCAN relaxed 2 of them, and the lowest sound one was taken. Each denser cell starts from that site in a smaller repeat, with no new search, so it needn't be the lowest form at its coverage, and whether it would form wasn't calculated. Every cell was relaxed as a bicrystal with guests at one of its two boundaries, whose grains could part and slide, and then between perfect crystals as the clean one was. The guests are an ordered array, and not a random one. The dilute guest had no moment over 0.1 μB, so no cell has spin.", "tests": "On 15 ordered grain boundaries in 11 conductors, 25 Å of each crystal in the slab changed the resistance by at most 0.5%. Relaxing a region about 10 Å thicker around each of those boundaries changed its resistance by at most 2%. As a second code, SIESTA with TBtrans repeated 200 of our smaller ordered boundaries in PBEsol, on the same structures and by the same formula. Of those, 95 had a guest, and 183 were drawn at random. It gave no result on 2 more. Our DFT code's whole resistance differed from SIESTA's by a median 1.3%, and by at most 20%. In seven null tests, in which the guest was the host's own atom in a shaken supercell, the resistance came within 1.5% of the clean boundary's, and our margin for a real change is twice that. Without the refined run, what the guests add in the main method moved by a median 0.2% of the clean boundary's resistance, and by at most 3%, in 51 cells of 19 cases. A null test at copper's coherent twin was then 3.6% off, so without that run the margin is 7% at a boundary that reflects under a tenth.", "lab_check": "We found no usable measurement of what a known amount of an impurity adds to a boundary's resistance. On elemental metals' clean boundaries this method missed its lab check, as in earlier studies, since real polycrystals resisted up to several times as much.", "the_dilute_site": {"about": "In r²SCAN, PBEsol and RPBE, on r²SCAN's structures, scaled to each method's lattice, at a fixed length and at 0 K. A negative energy favours the boundary over the guest's lowest such site in the bulk. In 20 tests, twice the area moved such an energy by about 0.04 eV on average (3 to 6% of the mean size), and by 0.2 eV at most. The lab check above isn't of these energies.", "sort": "in place of Ru", "distance_from_the_boundary's_plane_A": 2.74}, "by_coverage": [{"guests_per_nm2": 1.62, "guests'_spacing_along_their_rows_and_between_those_A": [8.4, 7.3], "doubts": ["Some of these results are doubtful; see the notes after them."], "results": {"r²SCAN": {"specific_resistance_fOhm_m2": 1.63, "conductance_per_fOhm_m2": 0.4248, "perfect_crystal's_ballistic_conductance_per_fOhm_m2": 1.39, "percent_of_channels_reflected": 69.4, "program's_estimate_of_the_k_sum's_error_in_the_conductance_percent": 0.7}, "PBEsol": {"specific_resistance_fOhm_m2": 1.59, "conductance_per_fOhm_m2": 0.4322, "perfect_crystal's_ballistic_conductance_per_fOhm_m2": 1.38, "percent_of_channels_reflected": 68.7, "program's_estimate_of_the_k_sum's_error_in_the_conductance_percent": 0.8}, "LAK": {"specific_resistance_fOhm_m2": 1.7, "conductance_per_fOhm_m2": 0.4135, "perfect_crystal's_ballistic_conductance_per_fOhm_m2": 1.39, "percent_of_channels_reflected": 70.1, "program's_estimate_of_the_k_sum's_error_in_the_conductance_percent": 0.7}}, "clean_boundary's_specific_resistance_fOhm_m2": {"r²SCAN": 1.5, "PBEsol": 1.5, "LAK": 1.53}, "added_resistance_fOhm_m2": {"r²SCAN": 0.13, "PBEsol": 0.09, "LAK": 0.17}, "added_as_percent_of_the_clean": {"r²SCAN": 9, "PBEsol": 6, "LAK": 11}, "agreement": "All 3 methods with a value have it raise the resistance, by 6% to 11%.", "in_r²SCAN": {"guest's_neighbours_within_1.25_times_its_shortest_bonds_A": {"Al": [2.69, 2.69, 2.69, 2.77, 2.77, 2.77, 2.8, 2.83], "Ru": [2.85, 2.85, 2.85, 2.92, 2.92, 2.92]}, "widening_over_the_clean_boundary_A": 0.05, "grains'_slide_from_the_start_A": 0.0, "largest_change_in_a_distance_under_3.5_A_from_the_start_A": 0.03, "guest's_Bader_charge_e": 1.59}, "notes_on_the_results": {"doubts": ["In r²SCAN and PBEsol and LAK this cell or the clean one lacks the second, refined self-consistent run, so their difference is less sure."]}}, {"guests_per_nm2": 3.24, "guests'_spacing_along_their_rows_and_between_those_A": [4.2, 7.3], "doubts": ["Some of these results are doubtful; see the notes after them."], "results": {"r²SCAN": {"specific_resistance_fOhm_m2": 2.1, "conductance_per_fOhm_m2": 0.355, "perfect_crystal's_ballistic_conductance_per_fOhm_m2": 1.39, "percent_of_channels_reflected": 74.4, "program's_estimate_of_the_k_sum's_error_in_the_conductance_percent": 0.8}, "PBEsol": {"specific_resistance_fOhm_m2": 2.01, "conductance_per_fOhm_m2": 0.3657, "perfect_crystal's_ballistic_conductance_per_fOhm_m2": 1.39, "percent_of_channels_reflected": 73.6, "program's_estimate_of_the_k_sum's_error_in_the_conductance_percent": 0.8}, "LAK": {"specific_resistance_fOhm_m2": 2.19, "conductance_per_fOhm_m2": 0.3431, "perfect_crystal's_ballistic_conductance_per_fOhm_m2": 1.39, "percent_of_channels_reflected": 75.3, "program's_estimate_of_the_k_sum's_error_in_the_conductance_percent": 0.8}}, "clean_boundary's_specific_resistance_fOhm_m2": {"r²SCAN": 1.5, "PBEsol": 1.5, "LAK": 1.53}, "added_resistance_fOhm_m2": {"r²SCAN": 0.59, "PBEsol": 0.52, "LAK": 0.66}, "added_as_percent_of_the_clean": {"r²SCAN": 39, "PBEsol": 34, "LAK": 44}, "agreement": "All 3 methods with a value have it raise the resistance, by 34% to 44%.", "in_r²SCAN": {"guest's_neighbours_within_1.25_times_its_shortest_bonds_A": {"Al": [2.66, 2.7, 2.7, 2.71, 2.78, 2.78, 2.81, 2.85], "Ru": [2.83, 2.83, 2.87, 2.87, 2.95, 3.07]}, "widening_over_the_clean_boundary_A": 0.11, "grains'_slide_from_the_start_A": 0.1, "largest_change_in_a_distance_under_3.5_A_from_the_start_A": 0.14, "guest's_Bader_charge_e": 1.59}, "notes_on_the_results": {"doubts": ["In r²SCAN and PBEsol and LAK this cell or the clean one lacks the second, refined self-consistent run, so their difference is less sure."]}}, {"guests_per_nm2": 6.49, "guests'_spacing_along_their_rows_and_between_those_A": [4.2, 3.7], "doubts": ["Some of these results are doubtful; see the notes after them."], "results": {"r²SCAN": {"specific_resistance_fOhm_m2": 3.37, "conductance_per_fOhm_m2": 0.2443, "perfect_crystal's_ballistic_conductance_per_fOhm_m2": 1.39, "percent_of_channels_reflected": 82.4, "program's_estimate_of_the_k_sum's_error_in_the_conductance_percent": 0.8}, "PBEsol": {"specific_resistance_fOhm_m2": 3.4, "conductance_per_fOhm_m2": 0.2426, "perfect_crystal's_ballistic_conductance_per_fOhm_m2": 1.39, "percent_of_channels_reflected": 82.5, "program's_estimate_of_the_k_sum's_error_in_the_conductance_percent": 0.8}, "LAK": {"specific_resistance_fOhm_m2": 3.39, "conductance_per_fOhm_m2": 0.2434, "perfect_crystal's_ballistic_conductance_per_fOhm_m2": 1.39, "percent_of_channels_reflected": 82.4, "program's_estimate_of_the_k_sum's_error_in_the_conductance_percent": 0.9}}, "clean_boundary's_specific_resistance_fOhm_m2": {"r²SCAN": 1.5, "PBEsol": 1.5, "LAK": 1.53}, "added_resistance_fOhm_m2": {"r²SCAN": 1.87, "PBEsol": 1.9, "LAK": 1.86}, "added_as_percent_of_the_clean": {"r²SCAN": 124, "PBEsol": 127, "LAK": 122}, "agreement": "All 3 methods with a value have it raise the resistance, by 122% to 127%.", "in_r²SCAN": {"guest's_neighbours_within_1.25_times_its_shortest_bonds_A": {"Ru": [2.65, 2.65, 2.65, 2.88, 2.88, 2.88], "Al": [2.79, 2.79, 2.79, 2.91, 2.95, 2.99, 2.99, 2.99]}, "widening_over_the_clean_boundary_A": 0.16, "grains'_slide_from_the_start_A": 0.01, "largest_change_in_a_distance_under_3.5_A_from_the_start_A": 0.68, "guest's_Bader_charge_e": 1.59}, "notes_on_the_results": {"doubts": ["From its start at the searched site the grains slid by 0.0 Å, and neighbours' distances changed by up to 0.7 Å. So the boundary has changed its form, and the added resistance includes that.", "In r²SCAN and PBEsol and LAK this cell or the clean one lacks the second, refined self-consistent run, so their difference is less sure."]}}], "the_boundary": {"about": "In r²SCAN, for the clean boundary in the periodic bicrystal. A bond joins unlike atoms within 3.23 Å. An atom is disturbed if its neighbours lie, as a root mean square, over a tenth of the shortest bond from their places in either grain.", "lattice_constants_A": [2.983, 2.983, 2.983], "energy_J_m2": 1.557, "excess_volume_A3_per_A2": 0.43, "repeat's_area_A2": 15.4, "the_boundary's_plane_is": "a mirror", "disturbed_atoms_per_nm2": 32.4, "net_bonds_missing_per_nm2": 13.0, "shortest_distances_A": {"bicrystal": {"Al–Al": 2.92, "Al–Ru": 2.49, "Ru–Ru": 2.32}, "bulk": {"Al–Al": 2.98, "Al–Ru": 2.58, "Ru–Ru": 2.98}}}, "structure_at_6.49_guests_per_nm2": {"guest's_place_among_the_atoms_between_counted_from_0": 6, "repeat_in_the_plane_A": [[4.2186, 0.0, 0.0], [2.1093, 3.6535, 0.0]], "lower_crystal": {"fills_the_heights_below_A": 4.023, "vectors_A": [[-2.1093, 3.6535, 0.0], [-4.2186, 0.0, 0.0], [-2.1093, 1.2178, 1.7223]], "atoms_A": [["Ru", 2.108, 0.003, 6.176], ["Al", 2.108, 0.003, 8.759]]}, "atoms_between_A": [["Ru", 2.108, 2.439, 4.476], ["Al", 4.217, 1.221, 5.327], ["Ru", 2.108, 0.003, 6.199], ["Al", 2.108, 2.438, 6.986], ["Ru", 4.218, 1.22, 8.358], ["Al", 2.109, 0.003, 8.53], ["Mg", 2.109, 2.438, 9.897], ["Ru", 2.11, 0.002, 10.932], ["Al", 4.219, 1.22, 11.632], ["Al", 2.109, 2.438, 12.849], ["Ru", 2.109, 0.002, 13.573], ["Al", 4.218, 1.22, 14.604], ["Ru", 2.109, 2.438, 15.372], ["Al", 2.109, 0.003, 16.244], ["Ru", 4.218, 1.22, 17.138], ["Al", 2.108, 2.438, 17.965], ["Ru", 2.108, 0.003, 18.843], ["Al", 4.217, 1.221, 19.705], ["Ru", 2.108, 2.439, 20.564], ["Al", 2.108, 0.003, 21.431]], "upper_crystal": {"fills_the_heights_above_A": 21.858, "vectors_A": [[2.1093, -3.6535, 0.0], [4.2186, 0.0, 0.0], [2.1093, -1.2178, 1.7223]], "atoms_A": [["Ru", 2.108, 0.003, 18.844], ["Al", 2.108, 0.003, 21.427]]}}, "run_times": ["r²SCAN relaxation between two leads, in our DFT code, 2 runs (36 to 37 atoms): 12 to 87 s each on 16 vCPUs (AMD EPYC, Intel Xeon 6975P-C).", "r²SCAN relaxation of a bicrystal and its third vector, in our DFT code, 2 runs (112 atoms): 30 to 62 s each on 32 vCPUs (AMD EPYC, Intel Xeon).", "r²SCAN relaxation between two leads, in our DFT code, 2 runs (72 to 148 atoms): 58 to 146 s each on 32 vCPUs (AMD EPYC).", "r²SCAN transmission in our DFT code, 2 runs (108 to 220 atoms): 654 to 2,381 s each on 32 vCPUs (AMD EPYC).", "PBEsol transmission in our DFT code, 2 runs (108 to 220 atoms): 824 to 2,264 s each on 32 vCPUs (AMD EPYC).", "LAK transmission in our DFT code, 2 runs (108 to 220 atoms): 964 to 3,793 s each on 32 vCPUs (AMD EPYC).", "r²SCAN transmission in our DFT code, 2 runs (54 to 55 atoms): 186 to 1,026 s each on 16 vCPUs (Intel Xeon, Intel Xeon 6975P-C).", "PBEsol transmission in our DFT code, 2 runs (54 to 55 atoms): 139 to 842 s each on 16 vCPUs (Intel Xeon 6975P-C).", "LAK transmission in our DFT code, 2 runs (54 to 55 atoms): 338 to 2,980 s each on 16 vCPUs (Intel Xeon).", "r²SCAN relaxation of a bicrystal and its third vector, in our DFT code, 4 runs (28 to 56 atoms): 13 to 124 s each on 16 vCPUs (Intel Xeon)."]}